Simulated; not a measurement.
{"formula": "HfZrCu2Ga2", "space_group": "P-6m2", "property": "relaxed structure and formation energy", "method": {"name": "r²SCAN", "program": "dft", "known_error": "On alloys and other crystals with few anions or none in our tests, it missed measured formation enthalpies by 0.05 eV per atom and volumes by 1.5% on average. Its competing phases and elements may have used any of our builds. Put on one zero, their energies agreed within 0.13 meV per atom in nine of ten, but about one magnetic run in fifty ended in another state."}, "notes": ["A learned potential took the relaxation's first steps, and DFT finished it. No distortion of lower symmetry was looked for, except any that an order of spins or orbitals brings, so the crystal may be unstable against one.", "The values with spin–orbit coupling rest on a further run, with no atom moved. All the others leave it out.", "The hull is built from a list of measured and predicted phases of these elements, in the same method. Most of those were relaxed by a learned potential and then loosely by DFT, which in a few left the potential's cell as it was.", "In our tests the cohesive energies of 22 transition metals missed by 0.4 eV per atom on average, and a compound carries its elements' errors in proportion.", "The states at the Fermi level are averaged over about 0.1 eV."], "structure": {"cell": {"a": 4.162, "c": 6.504}, "sites": [["Hf", "1a", 0, 0, 0], ["Zr", "1b", 0, 0, 0.5], ["Cu", "2h", "1/3", "2/3", 0.2887], ["Ga", "2i", "2/3", "1/3", 0.2261]], "relaxed_in": "r²SCAN", "before_relaxation": {"source": "a calculated one from the Open Quantum Materials Database", "space_group": "P-6m2", "cell": {"a": 4.216, "c": 6.441}, "sites": [["Hf", "1a", 0, 0, 0], ["Zr", "1b", 0, 0, 0.5], ["Cu", "2h", "1/3", "2/3", 0.282], ["Ga", "2i", "2/3", "1/3", 0.229]]}}, "values": {"formation_energy_eV_per_atom": -0.472, "energy_above_hull_meV_per_atom": 19, "cohesive_energy_eV_per_atom": 4.73, "band_gap_eV": 0.0, "states_at_fermi_level_per_eV_per_atom": 0.22, "unenhanced_sommerfeld_coefficient_mJ_per_K2_per_mol_of_atoms": 0.53, "density_g_per_cm3": 9.13, "volume_Å3_per_atom": 16.26, "magnetic_order": "none", "formation_energy_with_spin_orbit_eV_per_atom": -0.472, "band_gap_with_spin_orbit_eV": 0.0, "states_at_fermi_level_with_spin_orbit_per_eV_per_atom": 0.23, "dimensions_of_bonding": 3, "is_polar": false, "nearest_neighbours_Å": {"Cu–Ga": 2.44, "Zr–Cu": 2.77, "Hf–Ga": 2.82}, "neighbours": {"Hf": "6 Ga at 2.82 Å, 6 Cu at 3.05 Å and 2 Zr at 3.25 Å", "Zr": "6 Cu at 2.77 Å, 6 Ga at 2.99 Å and 2 Hf at 3.25 Å", "Cu": "3 Ga at 2.44 Å, 1 Cu at 2.75 Å, 3 Zr at 2.77 Å and 3 Hf at 3.05 Å", "Ga": "3 Cu at 2.44 Å, 3 Hf at 2.82 Å, 1 Ga at 2.94 Å and 3 Zr at 2.99 Å"}, "lowest_mixture_of_other_formulas": [{"formula": "HfCuGa", "space_group": "P6_3mc", "share_of_atoms": 0.5, "formation_energy_eV_per_atom": -0.467, "structure_is_from": "Alexandria"}, {"formula": "ZrCuGa", "space_group": "P-6m2", "share_of_atoms": 0.5, "formation_energy_eV_per_atom": -0.512, "structure_is_by_analogy": true}], "energy_above_that_mixture_meV_per_atom": 17}, "notes_on_the_results": {"notes": ["The formation energy is relative to hcp Hf, ω-Zr (lower in r²SCAN than its usual form), fcc Cu and α-Ga.", "The crystal lies 19 meV per atom above another structure of this formula, one from OQMD in space group P-6m2 too but with its atoms arranged differently. That structure has a formation energy of −0.491 eV per atom and 16.3 Å³ per atom, and is listed with 6 atoms in its primitive cell. On its own mesh of k-points, that structure's gap is zero in r²SCAN.", "No lower state came from starting with parallel or opposed spins.", "Its electrons could fill whole bands, but these overlap the next by at least 0.94 eV."]}, "run_times": {"relaxation_and_ground_state": ["The learned potential PET-MAD, first guess at the structure, which DFT may not use (6 atoms): 13 s on 4 vCPUs (AMD EPYC).", "r²SCAN single point, 8 runs: from 7 s (6 atoms, 486 k-points, light settings) to 23 s (12 atoms, 243 k-points, spin-polarised, light settings) on 4 vCPUs (AMD EPYC), summing to 94 s.", "r²SCAN single point, 2 runs (12 atoms, 300 k-points, spin-polarised, light settings): 19 to 21 s each on 16 vCPUs (AMD EPYC).", "r²SCAN relaxation (6 atoms, 486 k-points, 5 steps): 14 s on 4 vCPUs (AMD EPYC).", "r²SCAN single point with band energies (6 atoms, 600 k-points, bands at 188 k-points): 33 s on 4 vCPUs (Intel Xeon).", "r²SCAN single point with density of states (6 atoms, 245 k-points, 1,960-point k-mesh for the density of states): 19 s on 4 vCPUs (Intel Xeon).", "r²SCAN+SOC single point with density of states (6 atoms, 245 k-points, 1,960-point k-mesh for the density of states): 15 s on 16 vCPUs (AMD EPYC).", "Together these used 26 vCPU-minutes."]}}